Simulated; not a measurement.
{"formula": "HfGe2", "space_group": "Cmcm", "property": "thermal expansion", "method": {"name": "the quasi-harmonic approximation to first order (Grüneisen's relation), by finite displacements in r²SCAN", "program": "The DFT code for the forces and stresses, with our own scripts for the phonons and their sums", "known_error": "In our test of r²SCAN on 24 metals, mostly elements, the mean coefficient near 300 K was typically 10% from the measured one, and nine in ten were within 27%, while along an axis r²SCAN and PBEsol differed by up to 7 × 10⁻⁶/K in seven metals, and by 17 in a layered one."}, "notes": ["The phonons are frozen waves at one special wavevector, in a supercell of 24 atoms, with the crystal pulled and pushed by up to 0.8%.", "The modes and the stiffness are kept as at 0 K, so above 300 K a real crystal's coefficient usually rises further than these do.", "The full quasi-harmonic approximation, which lets the crystal soften as it swells, is no surer than the first order. Here the full approximation takes each frequency as a straight line in the strain. In our test on seven cubic crystals, a fifth to a third of its rise over the first-order value came from that simplification.", "In our test, a finer set of wavevectors typically moved the Grüneisen parameter of a group of modes by under 0.1, but by up to 0.4, and its mean frequency by up to 6%.", "The listed modes are at the volume of 0 K, and their Grüneisen parameters are for pressure from all sides. A single mode's is less sure than a group's, above all at a low frequency.", "In a metal the axes are much less sure than their mean.", "Left out are defects, melting and other changes of phase, and any anharmonicity beyond the modes' shift with strain.", "A mean coefficient is over the directions, and at one temperature unless a range is named. The bulk moduli are Reuss's bound. Those at 0 and 300 K are the static lattice's at those temperatures' volumes, so they have only the softening that comes from swelling. The modes are grouped by frequency, and their Grüneisen parameters are weighted by heat capacity. Those, the thermal pressures and any compliances are at the volume of 0 K with zero-point motion, and the mean coefficient is the thermal pressure over three times the modulus there.", "Wavevectors q are in the reciprocal axes of the conventional cell.", "The values leave out spin–orbit coupling."], "structure": {"cell": {"a": 3.788, "b": 15.046, "c": 3.747}, "sites": [["Hf", "4c", 0, 0.1065, 0.25], ["Ge", "4c", 0, 0.4409, 0.25], ["Ge", "4c", 0, 0.7499, 0.25]], "relaxed_in": "r²SCAN", "starting_structure": "a measured one from the Crystallography Open Database"}, "values": {"mean_linear_expansion_at_300_K_1e-6_per_K": 10.3, "expansion_by_axis_at_300_K_1e-6_per_K": {"a": 12.7, "b": 7.3, "c": 10.9}, "thermal_pressure_by_axis_at_300_K_MPa_per_K": {"a": 4.1, "b": 3.0, "c": 4.2}, "compliances_at_0_K_per_TPa": {"S11": 6.01, "S22": 7.42, "S33": 5.38, "S12": -1.92, "S13": -1.53, "S23": -1.7}, "mean_linear_expansion_by_temperature_1e-6_per_K": {"100 K": 7.2, "200 K": 9.7, "300 K": 10.3, "400 K": 10.6, "500 K": 10.7, "700 K": 10.8, "1000 K": 10.9, "1300 K": 11.0}, "mean_linear_expansion_from_300_to_1000_K_1e-6_per_K": 10.7, "fully_quasi_harmonic_expansion_at_300_K_1e-6_per_K": 10.9, "electrons_part_of_expansion_1e-6_per_K": 0.1, "mean_gruneisen_parameter_at_300_K": 1.64, "mean_frequency_by_third_of_the_modes_cm-1": {"lowest": 95, "middle": 156, "highest": 207}, "gruneisen_parameter_by_third_of_the_modes": {"lowest": 1.6, "middle": 1.6, "highest": 1.7}, "part_of_mean_expansion_by_third_of_the_modes_1e-6_per_K": {"lowest": 3.3, "middle": 3.4, "highest": 3.5}, "thermal_pressure_at_300_K_MPa_per_K": 3.6, "zero_point_swelling_percent_of_volume": 0.36, "volume_at_300_K_Å3_per_atom": 17.98, "density_at_300_K_g_per_cm3": 9.97, "static_bulk_modulus_GPa": 119, "bulk_modulus_at_0_K_GPa": 118, "bulk_modulus_at_300_K_GPa": 115, "heat_capacity_at_constant_pressure_at_300_K_J_per_K_mol_atoms": 24.3, "specific_heat_at_300_K_J_per_g_K": 0.225, "electrons_part_of_heat_capacity_J_per_K_mol_atoms": 0.2, "calculated_wavevectors": [{"at": "q = (1/4, 1/4, 1/4)", "modes_as_cm-1_and_gruneisen_parameter": [[70, 1.0], [80, 1.7], [93, 1.6], [102, 1.6], [108, 1.6], [119, 1.9], [126, 1.9], [128, 2.0], [152, 1.6], [173, 1.37], [176, 1.38], [183, 1.56], [188, 1.75], [197, 1.76], [199, 1.59], [205, 1.66], [215, 1.85], [239, 1.7]]}]}, "measured": ["Measured: volume 18.03 Å³/atom (diffraction)."], "ground_state": {"method": "r²SCAN", "program": "dft", "energy_above_hull_meV_per_atom": 0, "magnetic_order": "none"}, "notes_on_the_results": {"notes": ["The wavevectors were chosen by the learned potentials PET-OMAD and PET-MAD, which give 10.9 and 12.0 × 10⁻⁶/K for the mean coefficient at 300 K, on structures that the potentials relaxed and DFT didn't. In our tests such a set typically missed a denser one's mean coefficient by 1%, and one time in ten by 4%, and an axis by three times as much.", "No mode at these wavevectors has a negative Grüneisen parameter.", "In DFT the crystal has no imaginary mode at the wavevectors that were calculated for these numbers, near the volume that zero-point motion gives it. The electrons are smeared by 0.25 eV, which can hide an instability that comes from states near the Fermi level. The crystal is stable throughout the zone in the learned potentials PET-OMAD, PET-MAD and PET-OMat, on structures that the potentials relaxed and DFT didn't.", "A separate calculation of its harmonic spectrum, by frozen waves, found no imaginary mode at its own wavevectors."]}, "run_times": {"this_property": ["The learned potential PET-OMAD, relaxation, and quasi-harmonic phonons in supercells (6-atom unit cell): 1.8 min on 4 vCPUs (AMD EPYC).", "The learned potential PET-MAD, relaxation, and quasi-harmonic phonons in supercells (6-atom unit cell): 2.8 min on 4 vCPUs (AMD EPYC).", "The learned potential PET-OMat, relaxation, and quasi-harmonic phonons in supercells (6-atom unit cell): 1.7 min on 4 vCPUs (AMD EPYC).", "r²SCAN single point (6 atoms, 800 k-points): 21 s on 4 vCPUs (AMD EPYC).", "r²SCAN single point, 21 runs (6 atoms, 800 k-points): 16 to 70 s each on 4 vCPUs, summing to 12 min.", "r²SCAN single point, 54 runs (24 atoms, 80 k-points): 24 to 86 s each on 16 vCPUs, summing to 51 min.", "Together these used 15 vCPU-hours."]}}